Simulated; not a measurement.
{"formula": "Zn2SiO4", "space_group": "I-42d", "property": "point defect", "of": {"defect": "Co on Zn's site"}, "method": {"name": "r²SCAN supercell at one k-point, searched from several starting structures in PBEsol, relaxed in VASP, given its energies by single points in our DFT code, corrected for its size, and set against HSE06's band edges", "program": "VASP 6.6.1 for the supercells' structures, with our DFT code for their energies, our DFT code for the band edges and the permittivity, and pydefect 0.10.1 for the correction", "known_error": "Twenty-nine levels of Ti to Cu, nearly all in tetrahedral semiconductors, were 0.2 eV from measured ones on average, but both in gaps of over 3.5 eV were 0.8 too high; formation energies were 0.5 eV off for Schottky and Frenkel pairs, nearly all in halides, and a like calculation of neutral oxygen vacancies was 0.8 eV off. All those tests but the oxygen vacancies' had VASP's energies for the supercells, and not our DFT code's. The cells weren't relaxed again in our DFT code, which would usually change the energies only slightly. A capture's relaxation and emission peak are more sensitive to that."}, "notes": ["Charges from +3 to −1 were calculated, in a supercell of 56 atoms whose images lie 9.5 Å apart. There, at one mean-value k-point, away from Γ, VASP relaxed 23 defect structures with PBEsol, and then, with r²SCAN, the best at each charge that the defect held. A relaxation stops, often at its first step in the second functional, once it is predicted to gain under 4 meV more in the first or 8 meV in the second, and that gain is counted. One that runs out of steps may have up to 50 meV left. The size correction (after Kumagai and Oba) uses a static permittivity of 8.8 to 9.0 by axis.", "Where Co has a partly filled d or f shell, its levels are less sure, since r²SCAN misplaces such a shell.", "The remaining notes are on the crystal's structure and ground state.", "The measured crystal that matches it was made under high pressure, and may be only metastable at normal pressure.", "A real form can lie above another if it is made at high pressure or temperature. DFT can also misrank two forms, as r²SCAN puts rutile above anatase, and hcp Co above bcc.", "The gap in r²SCAN is typically 20 to 30% too narrow, by our tests."], "caution": "Some of these results are doubtful; see the notes after them.", "structure": {"cell": {"a": 7.013, "c": 6.441}, "sites": [["Zn", "8d", 0.3438, 0.25, 0.125], ["Si", "4a", 0, 0, 0], ["O", "16e", 0.0151, 0.693, 0.3921]], "relaxed_in": "r²SCAN", "starting_structure": "a measured one from the Crystallography Open Database"}, "values": {"host_band_gap_eV": 4.74, "stable_charges": [2, 1, 0], "transition_levels": [{"charges": "+2/+1", "above_valence_band_eV": 0.43, "below_conduction_band_eV": 4.31}, {"charges": "+1/0", "above_valence_band_eV": 1.86, "below_conduction_band_eV": 2.87}], "formation_energy_with_fermi_level_at_valence_band_top_eV": {"+2": -2.05, "+1": -1.62, "0": 0.24, "-1": 5.88}, "formation_energy_with_fermi_level_in_mid_gap_eV": 0.24, "growth_for_these_energies": {"favours_the_defect": "most", "chemical_potentials_from_elements_at_0_K_eV": {"Co": 0.0, "Zn": -0.95}, "in_equilibrium_with": ["elemental Co", "solid SiO₂ from the Materials Project", "solid Co₃O₄ from the Materials Project"]}, "unpaired_electrons": {"+2": 5, "+1": 4, "0": 3}, "capture_of_a_carrier": {"charge_before": 1, "captures": "electron", "zero_phonon_line_eV": 2.87, "relaxation_energy_eV": 0.84, "mean_phonon_energy_meV": 88, "huang_rhys_factor": null, "classical_barrier_to_nonradiative_capture_eV": null, "emission_peak_if_radiative_eV": 2.03, "emission_width_at_300_K_eV": 0.66}}, "ground_state": {"method": "r²SCAN", "program": "our DFT code", "energy_above_hull_meV_per_atom": 16, "magnetic_order": "none"}, "notes_on_the_results": {"notes": ["Aligned by the mean electrostatic potential, HSE06's valence-band top lies 0.94 eV below r²SCAN's, and its conduction-band bottom 0.39 eV above r²SCAN's, whose gap is 3.41 eV with the supercell's settings. Unless it is said below, a deep level stays put while those edges move, so its depth changes by that edge's shift.", "The formation energies and levels are from single points in our DFT code with r²SCAN, at the same k-point, on the structures that VASP relaxed: the perfect cell's and the defect's at charges of +3, +2, +1, 0 and −1. The elements' energies are our DFT code's too, as the chemical potentials are. The structures, the spins, the orbitals that decide which states count and the relaxation that follows a capture are VASP's. So are r²SCAN's own gap and band edges above, and the energy by which the perfect crystal traps a carrier, which therefore compares only roughly with the energies here.", "At a charge of +1, with four unpaired electrons and 78% of the atoms' spin on one Co, it has 4 O at 1.89 Å, where Zn had 4 O at 1.96 Å. At a charge of 0, with three unpaired electrons and 92% of the atoms' spin on one Co, it has 4 O at 1.95 Å, where Zn had 4 O at 1.96 Å. At a charge of +2, with five unpaired electrons and 65% of the atoms' spin on one Co, it has 4 O at 1.86 Å, where Zn had 4 O at 1.96 Å.", "At a charge of +1 the defect can capture an electron from the conduction-band bottom, which frees 2.87 eV. The atoms then move, by 1.1 amu^½ Å in mass-weighted distance, and give 0.84 eV to phonons, so the emission peaks at 2.03 eV. Of that relaxation, 0.44 eV is the correction for the cell's size, mostly for the ions' polarisation beyond it. The motion and its forces are only those within the cell. By the forces that set off that motion, the phonons' mean energy is 88 meV. That makes the band 0.64 eV wide at half its height in the cold, and 0.66 eV at 300 K. The classical barrier to capture and the Huang–Rhys factor are too sensitive to the small forces that were left on the initial structure to be given. Any error in HSE06's gap passes into these energies. Stiff modes rule the phonons' mean energy, so a Huang–Rhys factor made from it would be a lower bound. This isn't the light of a transition within Co's own d or f shells, which wasn't calculated. In our tests in GaN, this method's emission peaks were 0.15 to 0.9 eV too low.", "These numbers aren't settled, and are only for information. With the Fermi level at the valence-band top, the formation energy came out at −0.71 eV at a charge of +3.", "O₂ is taken as no richer than at 1000 K and 1 bar, and all else is at 0 K. With the Fermi level less than 1.62 eV above the valence-band top its energy is below zero, so it would form until it had pushed the Fermi level back.", "At a charge of −1, where it isn't stable, the last carriers may be the band's own, which only so small a cell holds near the defect. The level (+2/+1) lies inside r²SCAN's own valence band, and would leave the gap if it moved with that edge to HSE06's. By this method, the last hole at a charge of +2 is bound hardly more deeply, if at all, than one that traps itself in the perfect crystal, which gains 0.47 eV with its self-interaction avoided. So it may belong or pass to the host, and that charge may not be stable. Only the nearest neighbours are listed, so longer bonds may be left out. HSE06 often makes so wide a gap too narrow, by a few tenths of an eV or, in the widest, by over 2 eV, so levels may lie further from one edge or both than is given, and one just inside the true gap may be missed. The edges' error also passes into the formation energies of charged states, and of those with a shallow or localised carrier.", "The remaining notes are on the crystal's structure and ground state.", "The crystal lies 16 meV per atom above another structure of this formula, a measured one (COD 9007627) in space group R-3."]}, "run_times": {"this_property": ["Our DFT code, r²SCAN single point, 7 runs: from 8 s (14 atoms, 4×4×4 k-mesh) to 32 s (56 atoms, 1 k-point, spin-polarised, charged cell) on 4 vCPUs, summing to 2.3 min.", "Our DFT code, HSE06 single point with band energies (14 atoms, 32 k-points, bands at 1 k-point): 18 s on 16 vCPUs (AMD EPYC).", "Our DFT code, r²SCAN single point with band energies (14 atoms, 5×5×5 k-mesh, bands at 4 k-points): 11 s on 4 vCPUs (AMD EPYC).", "Our DFT code, r²SCAN DFPT Γ-point phonons, permittivity and Born charges with their ground state (14 atoms, 4×4×4 k-mesh, further k-points of its own for the field's response): 22 s on 16 vCPUs (AMD EPYC).", "pydefect, finite-size charge corrections, 24 runs: 2 to 4 s each on 4 vCPUs, summing to 63 s.", "Its runs, timed or not, include those on the perfect crystal, and any on an element, but not those behind its hull of competing phases."]}}